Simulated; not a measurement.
{"reaction": "TiCl3(OEt) → TiCl2(OEt) + Cl", "what": "Loss of Cl from trichloro(ethoxo)titanium as a radical, in the gas", "ligands": {"OEt": "ethoxo"}, "about": "Each species is calculated as one uncharged molecule in vacuum, in its lowest form found, whatever its form in a real solid, liquid or vapour. Molecules are chosen to fill series, and some have never been made.", "series": ["Loss of Cl from MCl3(OEt) as a radical, in the gas", "Loss of X from Ti(OEt)X3 as a radical, in the gas", "Loss of Cl from TiCl3Z as a radical, in the gas"], "method": {"program": "The DFT code, in Gaussian basis sets, with all electrons and scalar relativity (X2C).", "structures": "Shapes, conformers and spins were searched with the learned potential OrbMol-v2. The lowest few of each spin were then relaxed in PBE0-D3(BJ), which also gave the harmonic vibrations. That used x2c-TZVPPall on C and H, and the energies' basis on other atoms.", "energies": "Single points on those structures, each with a search for lower electronic states, in x2c-TZVPPall (quadruple zeta from K on) with added diffuse functions, and with no counterpoise correction. Open shells are unrestricted, and so is a singlet where that lowers it. Each species has the spin that is lowest in ωB97M-V, which is the main method. ωB97M(2) is a double hybrid. Its second-order term can fail badly for a partly filled d shell, above all in the first row.", "CCSD(T)": "On restricted Hartree–Fock orbitals, in x2c-TZVPPall, plus MP2's change on going to x2c-QZVPPall with added diffuse functions. Hf to Hg instead have cc-pwCVTZ-PP and cc-pwCVQZ-PP, with core potentials. The valence is correlated, with any shells just under it, and the rest is frozen. It isn't extrapolated to a complete basis.", "thermal_terms": "An ideal gas at 1 bar, of rigid rotors with PBE0-D3(BJ)'s unscaled harmonic vibrations. The entropy of modes under about 100 cm⁻¹ is damped by Grimme's formula. Only one conformer counts, so entropies and free energies of floppy molecules are rough. All the methods share these terms, and the spin–orbit shift.", "charges_and_bond_orders": "Intrinsic charges and spin populations come from the DFT code's own form of intrinsic atomic orbitals, and bond orders are Wiberg–Mayer indices in similar orbitals.", "spin_orbit_coupling": "Only degenerate radicals' first-order lowering is counted, from their PBE0 orbitals, or for a free atom from the DFT code's built-in PBE atom."}, "check_against_measurements": "On 30 measured transition metals' bond enthalpies (nearly all to F, Cl or methyl, and none of them to Zr or Hf), ωB97M-V is off by a mean of 18 kJ/mol (4.8%), and passes the marks that were set beforehand. Its changes between like molecules are 23% off, and 47 of the 49 clear ones have the right sign. The other methods' mean errors are PBE0-D3(BJ) 3.7%, r²SCAN-D4 6.2%, ωB97M(2) 5.3%, CCSD(T) 3.8% on 25. CCSD(T)'s leaves out 1 case with a free Cu atom or opposed spins, withheld by a rule made after this check showed that such values can be far off.", "check_of_the_search": "Of 139 random reactions that were searched again, with 2.5 times the effort and other random starts, 0 of 263 species and 2 of 32 saddles came out over 4 kJ/mol lower. The largest fall in a barrier was 41 kJ/mol (13%). The reaction enthalpies moved by a mean of 0.1 kJ/mol (0.04%). That leaves out 1 whose repeat hadn't ended.", "products_less_reactants": {"enthalpy_at_298_K_kJ_per_mol": {"ωB97M-V": 370.1, "PBE0-D3(BJ)": 385.3, "r²SCAN-D4": 418.2, "ωB97M(2)": 392.7, "CCSD(T)": 389.6}, "agreement": "The 5 values agree on its sign. They span 48 kJ/mol, or 13% of ωB97M-V's.", "its_parts_kJ_per_mol": {"ωB97M-V electronic energy": 376.6, "spin–orbit shift": -3.7, "PBE0-D3(BJ) zero-point energy": -5.3, "heating to 298 K": 2.5}, "PBE0-D3(BJ)_entropy_at_298_K_J_per_mol_K": 144, "ωB97M-V_Gibbs_energy_at_1_bar_kJ_per_mol": {"298 K": 327, "500 K": 298, "700 K": 269}, "D3(BJ)_dispersion's_part_of_PBE0's_value_kJ_per_mol": 9.6}, "the_broken_bond_in_PBE0-D3(BJ)": {"ligand": "Cl", "distances_Å": {"Ti–Cl": 2.19}, "bond_order": 0.99, "relaxed_force_constant_N_per_m": 247, "ligand's_intrinsic_charge_e": -0.36, "ligand's_Bader_charge_e": -0.57, "electronic_energy_to_part_the_unrelaxed_fragments_kJ_per_mol": 426, "their_relaxation_afterwards_kJ_per_mol": {"the rest": -34, "the ligand": 0}}, "ceilings_on_the_rate": {"method": "A rough ceiling, as no path was searched: the equilibrium constant, times the rate at which the two products would rejoin if every collision of hard spheres 5 Å across did so, and at most kT/h. A barrier to rejoining, a change of spin or the need to line up makes the real rate lower, perhaps by powers of ten. It's the forward rate alone, in the high-pressure limit, so a small molecule at a reactor's pressure can be far slower, and a surface far faster. The rates aren't checked against measurements, and an error of 10 kJ/mol changes one 8-fold at 300 °C. The methods share their entropies, whose error can be tenfold too, and isn't in the spread.", "200 °C": {"log10_of_the_rate_per_s": {"ωB97M-V": -23.5, "PBE0-D3(BJ)": -25.1, "r²SCAN-D4": -28.8, "ωB97M(2)": -26.0, "CCSD(T)": -25.6}, "spread_across_methods_in_powers_of_ten": 5.3, "in_ωB97M-V": {"set_by": "the products' parting", "ΔH_kJ_per_mol": 370, "log10_of_the_prefactor_of_exp(−ΔH/RT)_per_s": 17.4}}, "300 °C": {"log10_of_the_rate_per_s": {"ωB97M-V": -16.4, "PBE0-D3(BJ)": -17.7, "r²SCAN-D4": -20.7, "ωB97M(2)": -18.4, "CCSD(T)": -18.1}, "spread_across_methods_in_powers_of_ten": 4.4, "in_ωB97M-V": {"set_by": "the products' parting", "ΔH_kJ_per_mol": 370, "log10_of_the_prefactor_of_exp(−ΔH/RT)_per_s": 17.4}}, "400 °C": {"log10_of_the_rate_per_s": {"ωB97M-V": -11.4, "PBE0-D3(BJ)": -12.5, "r²SCAN-D4": -15.1, "ωB97M(2)": -13.1, "CCSD(T)": -12.9}, "spread_across_methods_in_powers_of_ten": 3.7, "in_ωB97M-V": {"set_by": "the products' parting", "ΔH_kJ_per_mol": 370, "log10_of_the_prefactor_of_exp(−ΔH/RT)_per_s": 17.3}}}, "species": [{"species": "TiCl3(OEt)", "name": "trichloro(ethoxo)titanium", "formula": "C2H5Cl3OTi", "spin": "singlet", "starts_relaxed": {"by the learned potential": 24, "by DFT, until clearly higher": 2}, "in_PBE0-D3(BJ)": {"bonds_to_the_centre": [{"ligand": "Cl", "count": 3, "distances_Å": {"Ti–Cl": 2.19}, "bond_order": 0.99, "relaxed_force_constant_N_per_m": 247, "ligand's_intrinsic_charge_e": -0.36}, {"ligand": "OEt", "count": 1, "distances_Å": {"Ti–O": 1.716}, "bond_order": 1.23, "relaxed_force_constant_N_per_m": 510, "ligand's_intrinsic_charge_e": -0.17}], "angles_degrees": {"Cl–Ti–Cl": [110, 111], "Cl–Ti–O": [108, 109]}, "centre's_charge_e": {"intrinsic": 1.26, "Bader": 2.14}, "dipole_moment_D": 3.96, "highest_filled_level_eV": -9.01, "orbital_gap_eV": 6.17, "zero_point_energy_kJ_per_mol": 196.3, "entropy_at_298_K_J_per_mol_K": 435, "strongest_harmonic_infrared_bands_[cm⁻¹,km/mol]": [[494, 324], [634, 52], [1190, 592], [3050, 32], [3144, 30]], "atoms_Å": "Ti 0.000 0.000 0.000; Cl 1.966 0.871 0.417; Cl -1.365 1.538 -0.752; Cl 0.165 -1.637 -1.446; C -2.702 -0.227 2.655; C -1.384 -0.959 2.614; O -0.655 -0.616 1.462; H -3.248 -0.505 3.558; H -2.546 0.852 2.663; H -3.314 -0.481 1.789; H -1.530 -2.043 2.598; H -0.763 -0.712 3.480"}}, {"species": "TiCl2(OEt)", "name": "dichloro(ethoxo)titanium", "formula": "C2H5Cl2OTi", "spin": "doublet", "⟨S²⟩_in_ωB97M-V": 0.752, "starts_relaxed": {"by the learned potential": 32, "by DFT, until clearly higher": 2}, "in_PBE0-D3(BJ)": {"bonds_to_the_centre": [{"ligand": "Cl", "count": 2, "distances_Å": {"Ti–Cl": 2.221}, "bond_order": 0.88, "relaxed_force_constant_N_per_m": 224, "ligand's_intrinsic_charge_e": -0.47}, {"ligand": "OEt", "count": 1, "distances_Å": {"Ti–O": 1.747}, "bond_order": 1.14, "relaxed_force_constant_N_per_m": 472, "ligand's_intrinsic_charge_e": -0.28}], "angles_degrees": {"Cl–Ti–Cl": [123], "Cl–Ti–O": [118, 119]}, "centre's_charge_e": {"intrinsic": 1.21, "Bader": 1.85}, "centre's_intrinsic_spin_population": 1.08, "dipole_moment_D": 3.79, "highest_filled_level_eV": -6.79, "orbital_gap_eV": 4.47, "zero_point_energy_kJ_per_mol": 191.0, "entropy_at_298_K_J_per_mol_K": 414, "strongest_harmonic_infrared_bands_[cm⁻¹,km/mol]": [[487, 179], [617, 82], [1200, 568], [3040, 43], [3139, 41]], "atoms_Å": "Ti 0.000 0.000 0.000; Cl -1.159 -1.440 1.231; Cl -0.947 1.712 -1.048; C 3.614 1.085 -0.904; C 3.118 -0.223 -0.336; O 1.729 -0.201 -0.146; H 3.389 1.910 -0.227; H 3.144 1.291 -1.866; H 4.695 1.044 -1.049; H 3.353 -1.054 -1.008; H 3.589 -0.435 0.629"}}, {"species": "Cl", "name": "chlorine atom", "formula": "Cl", "smiles": "[Cl]", "spin": "doublet", "⟨S²⟩_in_ωB97M-V": 0.752}], "run_times": ["search over shapes, conformers and spins, with the learned potential OrbMol-v2, 2 runs (11 to 12 atoms): 56 to 57 s each on 4 vCPUs (AMD EPYC).", "PBE0-D3(BJ) relaxations and vibrations, in the DFT code (12 atoms): 245 s on 8 vCPUs (AMD EPYC).", "single points in four functionals, with PBE0's charges and bond orders, in the DFT code (12 atoms): 118 s on 8 vCPUs (AMD EPYC).", "PBE0-D3(BJ) relaxations and vibrations, in the DFT code, 2 runs (1 to 11 atoms): 5 to 438 s each on 4 vCPUs (AMD EPYC, Intel Xeon).", "single points in four functionals, with PBE0's charges and bond orders, in the DFT code, 2 runs (1 to 11 atoms): 7 to 309 s each on 4 vCPUs (AMD EPYC, Intel Xeon).", "CCSD(T) in a triple-zeta basis, and MP2 in a quadruple-zeta one, in the DFT code, 2 runs (11 to 12 atoms): 110 to 804 s each on 16 vCPUs (AMD EPYC).", "CCSD(T) in a triple-zeta basis, and MP2 in a quadruple-zeta one, in the DFT code (1 atoms): 4 s on 4 vCPUs (AMD EPYC).", "PBE0-D3(BJ) single points of the two unrelaxed fragments, in the DFT code (11 atoms): 17 s on 4 vCPUs (AMD EPYC)."]}